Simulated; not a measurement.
{"formula": "HoIr2", "space_group": "Fd-3m", "property": "relaxed structure and ground state", "method": {"name": "MS2", "program": "VASP 6.6.1", "in_general": "The crystal is relaxed with density functional theory in VASP, a plane-wave PAW code, using MS2, a meta-GGA functional, with spin. DFT starts from a learned potential's guess (PET-MAD or PET-OMat) where that lies near the starting structure, and from the starting structure too where the guess goes far. A few collinear magnetic orders are tried wherever a moment survives, and the relaxation keeps the starting symmetry unless such an order lowers it. All this is at 0 K, for perfectly ordered crystals, without zero-point energy, spin–orbit coupling, a Hubbard U or long-range dispersion forces. VASP gives the energies, forces and stresses, and our own optimiser moves the atoms and the cell, with the stress corrected for the finite cutoff. In our tests, runs on one structure settled in states up to 0.17 eV per atom apart, and volumes were up to 8% too small.", "caveats": ["Holding 4f in the core can leave false steps in formation energy against La and Lu, which keep it in the valence. We haven't measured them in MS2. A frozen 4f shell overstates the lanthanides' contraction. In our r²SCAN tests against measured cells, insulators' volumes were typically 2% too large with Pr or Nd and 1 to 2% too small with Dy to Tm, against 0.5% too large with Y, La or Lu.", "Our PAW files hold the 4f electrons of Ho in the core, as those of a trivalent ion, so its 4f moments and levels are left out unless a method treats that shell by name."]}, "notes": ["Ho is calculated as trivalent, with its 4f electrons held in the core, so their moment and levels are left out.", "Holding 4f in the core can leave false steps in formation energy against La and Lu, which keep it in the valence. We haven't measured them in MS2. A frozen 4f shell overstates the lanthanides' contraction. In our r²SCAN tests against measured cells, insulators' volumes were typically 2% too large with Pr or Nd and 1 to 2% too small with Dy to Tm, against 0.5% too large with Y, La or Lu."], "values": {"volume_Å3_per_atom": 17.27, "density_g_per_cm3": 17.6, "formation_energy_eV_per_atom": -0.778, "band_gap_eV": 0.0, "magnetic_order_without_4f_moments": "none"}, "structure": {"origin_choice": 2, "cell": {"a": 7.457}, "sites": [["Ho", "8a", 0.125, 0.125, 0.125], ["Ir", "16d", 0.5, 0.5, 0.5]], "relaxed_in": "MS2", "starting_structure": "a measured one from the Crystallography Open Database", "before_relaxation": {"space_group": "Fd-3m", "origin_choice": 2, "cell": {"a": 7.503}, "sites": [["Ho", "8a", 0.125, 0.125, 0.125], ["Ir", "16d", 0.5, 0.5, 0.5]]}}, "measured": ["Measured at an unlisted temperature: a = 7.503 Å (Felcher and Koehler, Physical Review 131, 1518, 1963; COD 1523599). The relaxed volume is 1.8% smaller."], "notes_on_the_results": {"notes": ["Relaxed HoIr₂: space group Fd-3m, 6 atoms in the primitive cell, 17.27 Å³ per atom, 17.60 g/cm³", "Neighbours: Ho has 12 Ir at 3.09 Å and 4 Ho at 3.23 Å. Ir has 6 Ir at 2.64 Å and 6 Ho at 3.09 Å [icosahedron].", "Formation energy: −0.778 eV per atom, from hcp Ho (space group P6_3/mmc) and fcc Ir (space group Fm-3m).", "Magnetism: no moments. No lower state came from starting with parallel spins. Ho's 4f moment is left out, since its 4f electrons are held in the core.", "Band gap (MS2): none, so it is a metal. The density of states at the Fermi level, averaged over about 0.1 eV, is 0.53 per eV per atom."]}, "run_times": {"this_calculation": ["VASP, MS2 single point, 4 runs (6 atoms): from 59 s (6×6×6 k-mesh, light settings) to 2.2 min (6×6×6 k-mesh, spin-polarised, light settings) on 4 vCPUs (AMD EPYC), summing to 6.5 min.", "The learned potential PET-OMat, finite-difference Hessian to precondition DFT's relaxation (6 atoms): 8 s on 4 vCPUs (Intel Xeon).", "VASP, MS2 relaxation (6 atoms, 6×6×6 k-mesh, 3 steps): 3.2 min on 4 vCPUs (AMD EPYC).", "VASP, MS2 single point with band energies (6 atoms, 432 k-points, bands at 45 k-points): 2.8 min on 4 vCPUs (AMD EPYC).", "Together these used 51 vCPU-minutes."]}}